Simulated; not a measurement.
{"formula": "CrOF", "space_group": "Pmmn", "property": "magnetocrystalline anisotropy and orbital moments", "method": {"name": "r²SCAN with spin–orbit coupling, in the projected form, by second variation", "program": "dft", "known_error": "On insulators with first-row d³ or high-spin d⁵ ions in our tests, it missed the measured anisotropy by up to 0.35 meV per magnetic atom. On eight of those in the DFT code, second variation missed by up to 0.13 meV, which was half of that crystal's measured value, and gave the wrong sign for one with a tiny anisotropy. r²SCAN has no unique form for spins that can tilt. On 60 random magnets with small cells, in the DFT code but with older PAW data and coarser k-meshes, the spin–orbit part in its multicollinear form, which we trust less, differed from the projected form's by a median of 21%, and had the other sign for 6. In the projected form, second variation came within 10% of self-consistent runs for 56 of the 58 of those that had both."}, "notes": ["The anisotropy is for 0 K, and includes the dipolar energy. We haven't tested the orbital moments against measurements.", "The remaining notes are on the crystal's structure and ground state.", "In our tests on oxides, the gap in r²SCAN with a U missed measured ones by 0.5 eV on average, and was about as often too wide as too narrow.", "r²SCAN+U+rVV10 can choose the wrong magnetic order, or give one to a crystal that really has none."], "caution": "Some of these results are doubtful; see the notes after them.", "values": {"anisotropy_constant_MJ_per_m3": 0.22, "anisotropy_energy_meV_per_magnetic_atom": 0.043, "easy_axis": "b", "hard_axis": "c", "direction_is_clear_of_the_known_error": false, "orbital_moments_μB": {"spins along b": {"Cr": -0.024}, "spins along a": {"Cr": -0.022}}}, "structure": {"origin_choice": 2, "cell": {"a": 2.993, "b": 3.878, "c": 5.535}, "sites": [["Cr", "2a", 0.25, 0.25, 0.1555], ["O", "2b", 0.25, 0.75, 0.0819], ["F", "2b", 0.25, 0.75, 0.6213]], "relaxed_in": "r²SCAN+U+rVV10 (U = 1 eV on Cr)", "starting_structure": "a calculated one from the Materials Project"}, "ground_state": {"method": "r²SCAN+U+rVV10", "program": "dft", "energy_above_hull_meV_per_atom": 43, "magnetic_order": "antiferromagnetic"}, "notes_on_the_results": {"notes": ["In the calculated order, spins are parallel out to 3.88 Å, and opposed in all of the Cr–Cr pairs at 4.53 Å and in none at 4.90 Å. The real crystal's pattern can be another.", "Spin–orbit coupling is added to the collinear state by second variation. In r²SCAN the spin moments within atomic spheres are Cr ±2.43, F ±0.04 μB. This calculation leaves out the U, so its moments and gap differ from the ground state's. Without spin–orbit coupling, and on a rough k-mesh, the gap is about 2.1 eV.", "The easiest direction comes out as b. Spins along a cost 0.043 meV per magnetic atom more, and along c, the hardest, 0.081. The barrier between the first two is K = 0.216 MJ/m³. K is less than semilocal functionals usually miss by in an insulator, so which direction is easier isn't settled.", "In meV per magnetic atom, the energy along a less that along b is made of +0.061 from spin–orbit coupling in second variation and −0.018 from the dipolar fields between the atoms (without a sample's shape). Half the change in each element's spin–orbit energy is Cr +0.057, O −0.002, F +0.006. That splits what two elements cause together equally between them, and would add up to the first part if second order were exact.", "Orbital moments are means over a site's atoms, projected on orthogonalised (Löwdin) atomic orbitals, in second variation, and positive where parallel to the atom's spin.", "The dipolar part is summed over the spin density of the run without spin–orbit coupling. It leaves out each atom's field on itself, taking an atom to be all the points that lie nearest to it. With touching spheres as the atoms, it would be −0.014 meV per magnetic atom, in place of −0.018.", "In its projected form, r²SCAN sees the spin density only along the direction that is being tested, so a tilt of the spins away from that direction has no exchange field.", "The finest k-mesh has 560 points, with a smearing of 0.05 eV. The directions are compared by their free energies at that smearing. The PAW data and the cutoff, of 627 eV, are the defaults of the DFT code.", "The remaining notes are on the crystal's structure and ground state.", "An estimate puts this formula's other structure higher. It rests on a stored DFT result in the DFT code's r²SCAN+U, shifted by a fit to the scale of the DFT code's r²SCAN+U+rVV10. Only the shift depends on a structure that a learned potential relaxed."]}, "run_times": {"this_property": ["r²SCAN single point (12 atoms, 70 k-points, spin-polarised): 23 s on 4 vCPUs (Intel Xeon).", "NumPy and SciPy, dipolar sum over the spin density: 11 s on 4 vCPUs (Intel Xeon).", "r²SCAN single point with force-theorem magnetic anisotropy, continued from the converged state, 2 runs (12 atoms, 70 k-points, spin-polarised): 88 s and 3.8 min (560-point k-mesh for the non-self-consistent bands) on 4 vCPUs (Intel Xeon).", "Together these used 23 vCPU-minutes."]}}